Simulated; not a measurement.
{"material": "amorphous SiO₂/largely crystalline HfO₂ with an oxide layer of 75% Li and 25% Pr", "family": "dipole layers between amorphous silica and largely crystalline hafnia", "design": {"dopant": "Pr", "codopant": "Li", "share": 75}, "added_cations_1e14_per_cm2": {"Li": 5.44, "Pr": 1.81}, "method": "Learned potentials made this structure. NEP89 quenched the two films, and PET-MAD relaxed them, and then, with every mass set to 25 u, melted the middle of the stack at 5000 K, held it at 3200 K for 4.5 ps, cooled it to 1400 K in 9 ps and then to 100 K, and relaxed it. r²SCAN in our DFT code at 500 eV (PAW, Γ point, dipole correction) then relaxed it for up to 12 steps, towards 0.12 eV/Å. Atoms tagged 0 stayed where the potentials put them, and those tagged 2 moved as one body. The undoped stacks' and crystalline oxides' values were calculated beforehand in our DFT code, with the same PAW files. A threshold shift is the vacuum step of a blank, which is the same stack with a layer of HfO₂, less this stack's. The learned potential is poor for open 4f shells, so it melted La in place of Pr, and only the DFT relaxation tells the two apart. There Pr is trivalent, with its 4f electrons held in the core, so their levels are left out of the gap.", "check_against_measurements": "This method missed its check: for six elements, differences between mean shifts were 0.32 V off, where 0.25 was allowed and predicting no change gives 0.44. That supports a large change's direction, and not its size. The other quantities are unchecked. No measured shift was compared for Li. No measured shift was compared for Pr.", "limits": "There is no silicon channel, gate metal or fixed charge, and the layer was put at the interface by hand. The potentials have no explicit long-range electrostatics. PET-MAD's energies favour large dipoles more than r²SCAN's do, so it probably exaggerates differences between layers. The slab's free faces can set its gap. The melt's height is fixed by an assumed volume for each oxide, which the added thickness mostly repeats.", "note": "This is one small glass. Its step scatters from glass to glass by 0.6 to 1.2 V, depending on the layer, so only the mean of many is a prediction. A state's shares are as our DFT code divides it among the atoms, and another division would give other shares.", "caution": "Some of these results are doubtful; see the notes after them.", "zero_of_the_shifts": "The blank only adds HfO₂ to HfO₂, which should shift nothing, yet its vacuum step lies 0.26 ± 0.05 V from that of the stack with no layer, for an unknown cause. So the zero of these shifts is unsure by about that much, and those from the blank were mostly more negative than the measured ones.", "threshold_shift_of_all_cells_V": {"mean": -0.906, "standard_error": 0.068, "cells": 128, "mean_from_the_stack_with_no_layer": -0.641}, "r2SCAN": {"vacuum_step_hafnia_less_silica_eV": 0.298, "slab_gap_eV": 3.935, "highest_filled_state_shares": {"O": 0.95, "Si": 0.0, "Hf": 0.04, "Li": 0.0, "Pr": 0.0}, "lowest_empty_state_shares": {"O": 0.67, "Si": 0.3, "Hf": 0.01, "Li": 0.02, "Pr": 0.0}, "threshold_shift_V": -1.925, "largest_force_left_eV_per_angstrom": 0.072, "dopants": {"Li": {"effective_coordination_number": 3.23, "oxygen_bond_angstrom": 1.985, "share_of_its_oxygens_on_Si": 0.38, "share_of_its_oxygens_on_Hf": 0.71}, "Pr": {"effective_coordination_number": 5.42, "oxygen_bond_angstrom": 2.4, "share_of_its_oxygens_on_Si": 0.27, "share_of_its_oxygens_on_Hf": 0.91}}, "Si_O_Si_bridges": 42, "oxygens_on_one_Si": 12, "O_O_bonds": 0}, "structure_from_the_learned_potentials": {"cell_angstrom": [10.5, 10.5, 28.0], "elements": "O O O Si O Si Si Si O O O O O O Si O Si Si O O O O O O Si O Si O O Si Si Si O Si O O O Si Si O O O O O O O O Si O O O Si O Si O O O O O O Si O Si O Si O Si O Si O Si O O O O O O O Hf O O O O O O Hf Hf Hf O Hf O Hf O O Hf O O O O O O O O O O Hf O O Hf O O O O Hf O Hf Hf O O O O Hf O Hf O O Hf O O O Hf Hf O O Hf Hf Hf Hf O Hf Hf O O Hf Li Li O Pr Li O Li Pr O Li O O O Li", "tags": "10100011111111100111100011000101010111110011101110101110000000100111000011211211212212221111122212121121122211221111222221211221111121222221222111111111111111", "positions_angstrom": [[5.828, 7.243, 11.465], [4.009, 0.845, 5.749], [9.487, 0.895, 11.926], [4.506, 9.771, 5.864], [3.148, 3.468, 6.216], [2.521, 4.906, 6.813], [3.699, 4.898, 9.747], [9.196, 2.966, 9.244], [5.453, 9.82, 11.987], [10.037, 3.417, 12.407], [6.541, 2.353, 15.835], [8.855, 5.793, 11.92], [2.912, 6.085, 10.558], [0.178, 5.968, 10.21], [5.659, 0.923, 12.164], [4.399, 2.02, 8.109], [7.486, 9.611, 6.055], [4.766, 1.121, 9.504], [4.097, 1.394, 12.596], [3.274, 0.76, 10.171], [7.66, 8.562, 12.714], [7.993, 0.663, 5.914], [10.472, 0.589, 6.298], [8.596, 8.468, 5.641], [6.044, 8.422, 12.574], [7.755, 6.306, 9.756], [9.773, 7.464, 6.197], [3.448, 8.718, 5.153], [9.188, 4.302, 8.326], [2.84, 0.74, 11.764], [3.411, 1.947, 6.811], [8.628, 4.147, 11.938], [0.634, 7.739, 5.307], [0.021, 2.057, 11.62], [2.069, 1.305, 7.47], [2.054, 8.535, 14.505], [1.358, 7.355, 12.195], [9.169, 6.59, 10.499], [1.521, 6.84, 10.674], [8.271, 3.458, 10.487], [2.666, 6.396, 6.105], [0.243, 10.16, 8.694], [9.451, 8.202, 10.25], [3.271, 3.526, 10.401], [1.583, 1.755, 11.964], [9.349, 5.873, 6.124], [5.649, 10.24, 9.424], [1.424, 8.746, 13.036], [1.5, 8.117, 9.667], [8.902, 1.745, 8.192], [5.683, 1.762, 10.723], [9.834, 4.478, 6.838], [5.309, 5.153, 9.973], [4.879, 2.437, 15.664], [0.09, 2.489, 10.001], [1.863, 9.152, 6.993], [10.144, 7.732, 7.774], [6.03, 9.548, 5.282], [9.42, 3.087, 6.032], [0.948, 4.583, 6.986], [9.185, 1.55, 6.592], [3.348, 5.159, 8.17], [6.16, 6.516, 10.055], [7.209, 9.273, 7.618], [2.166, 7.961, 5.878], [6.918, 1.113, 13.158], [0.063, 8.59, 9.087], [7.492, 3.815, 12.987], [1.078, 0.036, 7.354], [4.611, 9.432, 7.461], [5.838, 8.989, 8.416], [5.655, 7.423, 8.804], [9.316, 3.854, 15.382], [8.02, 9.312, 15.33], [1.628, 4.296, 22.795], [9.151, 1.072, 14.837], [10.443, 6.163, 17.28], [4.067, 0.787, 22.845], [7.993, 2.677, 14.543], [4.253, 1.043, 15.29], [1.663, 2.55, 20.838], [4.689, 2.891, 17.251], [1.627, 0.796, 22.791], [6.879, 7.791, 22.796], [8.284, 9.476, 18.252], [5.504, 4.29, 21.322], [0.256, 4.293, 21.32], [8.172, 6.039, 22.42], [9.848, 6.804, 14.913], [6.591, 2.688, 18.19], [5.164, 6.257, 16.674], [6.175, 5.95, 18.379], [4.434, 3.719, 14.787], [4.069, 4.289, 22.846], [5.504, 0.788, 21.323], [9.317, 0.792, 22.847], [0.413, 0.829, 19.132], [1.665, 9.541, 20.837], [7.663, 7.031, 17.393], [9.32, 4.291, 22.845], [2.168, 7.867, 17.489], [0.345, 7.81, 19.287], [9.636, 2.544, 21.03], [7.398, 6.168, 14.86], [5.62, 4.213, 19.245], [8.171, 9.539, 22.421], [9.641, 9.544, 21.032], [4.388, 2.539, 21.032], [8.705, 10.157, 13.387], [2.079, 5.851, 15.353], [6.914, 6.042, 20.836], [9.639, 6.042, 21.026], [5.397, 8.178, 14.043], [0.945, 7.403, 15.853], [5.631, 7.752, 19.231], [1.353, 5.986, 18.745], [8.169, 2.541, 22.422], [4.389, 9.538, 21.029], [6.915, 9.536, 20.839], [6.879, 4.293, 22.792], [1.629, 7.79, 22.789], [6.412, 9.54, 18.725], [1.665, 6.038, 20.833], [6.571, 7.752, 15.672], [10.43, 9.26, 13.276], [4.389, 6.039, 21.029], [0.253, 0.795, 21.322], [8.335, 1.688, 17.741], [7.514, 4.467, 17.601], [0.506, 4.222, 19.2], [1.288, 9.572, 18.62], [8.982, 0.019, 16.714], [9.321, 7.789, 22.842], [2.392, 9.782, 12.232], [0.256, 7.79, 21.317], [5.507, 7.788, 21.322], [2.92, 6.038, 22.418], [2.919, 2.54, 22.421], [4.069, 7.788, 22.846], [8.754, 5.588, 16.227], [2.92, 9.538, 22.42], [6.913, 2.539, 20.839], [6.876, 0.79, 22.792], [3.475, 4.856, 16.264], [9.733, 2.422, 18.949], [3.852, 3.38, 12.29], [2.128, 3.344, 16.488], [3.6, 9.592, 16.063], [2.069, 2.362, 9.603], [2.852, 0.105, 17.999], [8.614, 6.883, 13.54], [2.501, 2.51, 18.533], [3.054, 5.132, 18.241], [0.781, 4.031, 15.436], [5.704, 9.208, 16.887], [5.768, 0.899, 19.088], [0.193, 9.497, 16.817], [9.153, 7.772, 18.377]]}, "structure_after_r2SCAN": {"cell_angstrom": [10.5, 10.5, 28.0], "elements": "O O O Si O Si Si Si O O O O O O Si O Si Si O O O O O O Si O Si O O Si Si Si O Si O O O Si Si O O O O O O O O Si O O O Si O Si O O O O O O Si O Si O Si O Si O Si O Si O O O O O O O Hf O O O O O O Hf Hf Hf O Hf O Hf O O Hf O O O O O O O O O O Hf O O Hf O O O O Hf O Hf Hf O O O O Hf O Hf O O Hf O O O Hf Hf O O Hf Hf Hf Hf O Hf Hf O O Hf Li Li O Pr Li O Li Pr O Li O O O Li", "tags": "10100011111111100111100011000101010111110011101110101110000000100111000011211211212212221111122212121121122211221111222221211221111121222221222111111111111111", "positions_angstrom": [[5.803, 7.221, 11.439], [4.009, 0.845, 5.749], [9.474, 0.906, 11.924], [4.506, 9.771, 5.864], [3.148, 3.468, 6.216], [2.521, 4.906, 6.813], [3.707, 4.894, 9.76], [9.188, 2.966, 9.248], [5.4, 9.812, 11.927], [10.056, 3.444, 12.387], [6.291, 2.352, 15.754], [8.821, 5.776, 11.909], [2.915, 6.09, 10.546], [0.176, 5.964, 10.221], [5.632, 0.909, 12.132], [4.399, 2.02, 8.109], [7.486, 9.611, 6.055], [4.761, 1.127, 9.502], [4.087, 1.396, 12.571], [3.271, 0.758, 10.156], [7.601, 8.568, 12.67], [7.993, 0.663, 5.914], [10.472, 0.589, 6.298], [8.596, 8.468, 5.641], [5.988, 8.418, 12.532], [7.759, 6.309, 9.739], [9.773, 7.464, 6.197], [3.448, 8.718, 5.153], [9.188, 4.302, 8.326], [2.828, 0.749, 11.75], [3.411, 1.947, 6.811], [8.619, 4.127, 11.949], [0.634, 7.739, 5.307], [0.006, 2.064, 11.618], [2.069, 1.305, 7.47], [1.986, 8.578, 14.494], [1.357, 7.37, 12.183], [9.165, 6.58, 10.504], [1.523, 6.839, 10.672], [8.262, 3.449, 10.487], [2.666, 6.396, 6.105], [0.243, 10.16, 8.694], [9.45, 8.193, 10.251], [3.288, 3.534, 10.438], [1.58, 1.779, 11.926], [9.349, 5.873, 6.124], [5.652, 10.252, 9.4], [1.383, 8.767, 13.017], [1.498, 8.101, 9.642], [8.902, 1.745, 8.192], [5.688, 1.758, 10.704], [9.834, 4.478, 6.838], [5.32, 5.141, 9.927], [4.631, 2.42, 15.568], [0.082, 2.493, 9.993], [1.863, 9.152, 6.993], [10.144, 7.732, 7.774], [6.03, 9.548, 5.282], [9.42, 3.087, 6.032], [0.948, 4.583, 6.986], [9.185, 1.55, 6.592], [3.348, 5.159, 8.17], [6.163, 6.501, 10.039], [7.209, 9.273, 7.618], [2.166, 7.961, 5.878], [6.878, 1.082, 13.138], [0.058, 8.588, 9.093], [7.485, 3.77, 12.988], [1.078, 0.036, 7.354], [4.611, 9.432, 7.461], [5.838, 8.989, 8.416], [5.655, 7.423, 8.804], [9.175, 3.839, 15.382], [7.921, 9.306, 15.283], [1.407, 4.319, 22.701], [9.054, 1.072, 14.822], [10.251, 6.25, 17.229], [3.846, 0.81, 22.751], [7.858, 2.645, 14.586], [3.999, 1.03, 15.206], [1.442, 2.572, 20.744], [4.422, 2.907, 17.145], [1.406, 0.819, 22.697], [6.659, 7.814, 22.702], [8.144, 9.465, 18.199], [5.284, 4.313, 21.228], [0.036, 4.316, 21.225], [7.952, 6.062, 22.325], [9.753, 6.732, 14.826], [6.347, 2.694, 18.082], [5.009, 6.288, 16.607], [6.015, 5.967, 18.331], [4.204, 3.695, 14.652], [3.849, 4.312, 22.752], [5.284, 0.811, 21.229], [9.097, 0.815, 22.753], [0.184, 0.849, 18.986], [1.444, 9.564, 20.743], [7.509, 7.028, 17.333], [9.1, 4.314, 22.751], [2.023, 7.907, 17.454], [0.158, 7.836, 19.202], [9.415, 2.567, 20.935], [7.275, 6.164, 14.804], [5.412, 4.223, 19.138], [7.95, 9.562, 22.327], [9.42, 9.567, 20.938], [4.167, 2.562, 20.938], [8.646, 10.152, 13.382], [1.95, 5.933, 15.313], [6.694, 6.064, 20.742], [9.418, 6.064, 20.932], [5.298, 8.163, 13.969], [0.762, 7.467, 15.797], [5.444, 7.787, 19.135], [1.174, 6.009, 18.671], [7.949, 2.564, 22.328], [4.169, 9.561, 20.935], [6.695, 9.558, 20.744], [6.658, 4.316, 22.698], [1.408, 7.813, 22.695], [6.269, 9.564, 18.653], [1.445, 6.061, 20.739], [6.41, 7.723, 15.627], [10.371, 9.242, 13.246], [4.169, 6.062, 20.935], [0.033, 0.818, 21.228], [8.104, 1.696, 17.614], [7.322, 4.466, 17.517], [0.302, 4.247, 19.089], [1.121, 9.59, 18.561], [8.851, 0.013, 16.685], [9.1, 7.812, 22.748], [2.336, 9.801, 12.195], [0.036, 7.813, 21.223], [5.287, 7.811, 21.228], [2.7, 6.061, 22.324], [2.699, 2.563, 22.326], [3.849, 7.811, 22.752], [8.607, 5.582, 16.188], [2.7, 9.56, 22.326], [6.692, 2.562, 20.745], [6.656, 0.813, 22.698], [3.279, 4.857, 16.202], [9.496, 2.456, 18.858], [3.773, 3.42, 12.569], [1.893, 3.403, 16.36], [3.457, 9.572, 16.103], [2.054, 2.399, 9.715], [2.669, 0.166, 17.96], [8.49, 6.863, 13.51], [2.236, 2.535, 18.436], [2.866, 5.133, 18.166], [0.616, 4.121, 15.259], [5.584, 9.232, 16.8], [5.58, 0.914, 18.99], [0.062, 9.478, 16.722], [9.022, 7.762, 18.253]]}, "notes_on_the_results": {"known_limit": "Where our DFT code holds a lanthanide's 4f shell in the core, it uses pslibrary's PAW files with an added f projector. That projector was set by agreement with VASP, so a repeat in VASP isn't wholly independent. "}, "run_times": ["melt and quench of 2 cells with the learned potential PET-MAD, 64 runs (158 atoms): 2,025 to 6,160 s each on 4 vCPUs (AMD EPYC, Intel Xeon).", "r²SCAN relaxation in our DFT code, 128 runs (158 atoms): 114 to 981 s each on 16 vCPUs (AMD EPYC, Intel Xeon).", "HSE06 single point in our DFT code, 4 runs (158 atoms): 711 to 928 s each on 16 vCPUs (Intel Xeon)."]}